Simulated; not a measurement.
{"formula": "Pr6Fe13Bi", "space_group": "I4/mcm", "property": "relaxed structure and formation energy", "method": {"name": "r²SCAN", "program": "our DFT code", "known_error": "On magnetic metals in our tests, it missed measured formation enthalpies by 0.08 eV per atom and volumes by 2% on average. Its competing phases and elements may have used any of our builds. Put on one zero, their energies agreed within 0.13 meV per atom in nine of ten, but about one magnetic run in fifty ended in another state."}, "notes": ["A learned potential took the relaxation's first steps, and DFT finished it. No distortion of lower symmetry was looked for, except any that an order of spins or orbitals brings, so the crystal may be unstable against one.", "The hull is built from a list of measured and predicted phases of these elements, in the same method. Most of those were relaxed by a learned potential and then loosely by DFT, which in a few left the potential's cell as it was.", "The states at the Fermi level are averaged over about 0.1 eV.", "A label such as Pr1 counts that element's sites, in the structure's order.", "The formation energy is relative to double hcp Pr, ferromagnetic bcc Fe and rhombohedral Bi.", "Our list of phases has no other structure of this formula, so none was compared.", "Pr is calculated as trivalent, with its 4f electrons held in the core, so their moment and levels are left out. Its PAW file is pslibrary's, regenerated with an added f projector that was set by agreement with VASP.", "Holding 4f in the core leaves false steps in formation energy from one lanthanide to the next. The energy above the hull mostly cancels these steps. r²SCAN puts the magnetic metals Cr, Fe and Co too low in energy beside many of their compounds, so one that has been made can seem unstable, most of all where that element is among its competing phases. In our tests, the formation energies of CoSb, Co₂P, Zr₂Co, HfCo₂, FeGe, FeSi and Cr₃Si lay about 0.1 to 0.2 eV per atom above measured ones, but those of Pt's alloys with Cr or Fe (CrPt₃, FePt, FePt₃ and Fe₃Pt) lay about as far below. A frozen 4f shell overstates the lanthanides' contraction.", "It has no run with spin–orbit coupling, since our DFT code can't add it with our PAW files that hold 4f electrons in the core, and we run VASP with it for magnetic cells of at most 48 atoms, where this one has 80.", "r²SCAN can give a metal moments that are too large, or that the real one lacks, and can choose the wrong order."], "structure": {"cell": {"a": 8.178, "c": 23.882}, "sites": [["Pr", "8f", 0, 0, 0.1042], ["Pr", "16l", 0.1616, 0.6616, 0.1855], ["Fe", "4d", 0, 0.5, 0], ["Fe", "16k", 0.0672, 0.2095, 0], ["Fe", "16l", 0.1119, 0.6119, 0.4086], ["Fe", "16l", 0.1781, 0.6781, 0.057], ["Bi", "4a", 0, 0, 0.25]], "relaxed_in": "r²SCAN", "before_relaxation": {"source": "a calculated one from the Materials Project", "space_group": "I4/mcm", "cell": {"a": 8.139, "c": 23.834}, "sites": [["Pr", "8f", 0, 0, 0.1027], ["Pr", "16l", 0.1607, 0.6607, 0.1837], ["Fe", "4d", 0, 0.5, 0], ["Fe", "16k", 0.0672, 0.2106, 0], ["Fe", "16l", 0.1135, 0.6135, 0.4076], ["Fe", "16l", 0.1782, 0.6782, 0.0577], ["Bi", "4a", 0, 0, 0.25]]}}, "values": {"formation_energy_eV_per_atom": -0.1, "energy_above_hull_meV_per_atom": 28, "band_gap_eV": 0.0, "states_at_fermi_level_per_eV_per_atom": 0.69, "unenhanced_sommerfeld_coefficient_mJ_per_K2_per_mol_of_atoms": 1.62, "density_g_per_cm3": 7.4, "volume_Å3_per_atom": 19.96, "magnetic_order_without_4f_moments": "antiferromagnetic", "kind_of_order_is_decided_in_this_method": true, "net_moment_without_4f_moments_μB_per_formula_unit": 0.0, "dimensions_of_bonding": 3, "is_polar": false, "nearest_neighbours_Å": {"Fe–Fe": 2.44, "Pr–Fe": 3.07, "Pr–Bi": 3.43}, "neighbours": {"Pr1": "12 Fe (4 at 3.07, 4 at 3.21 and 4 at 3.32 Å), 1 Bi at 3.48 Å and 4 Pr at 3.63 Å", "Pr2": "4 Fe (1 at 3.08, 2 at 3.20 and 1 at 3.45 Å), 2 Bi at 3.43 Å and 4 Pr (2 at 3.63, 1 at 3.70 and 1 at 3.74 Å)", "Fe1": "12 Fe (4 at 2.44, 4 at 2.47 and 4 at 2.54 Å) [icosahedron]", "Fe2": "10 Fe at 2.44 to 2.65 Å and 2 Pr at 3.07 Å [distorted icosahedron]", "Fe3": "7 Fe at 2.54 to 2.65 Å and 5 Pr (2 at 3.20, 2 at 3.32 and 1 at 3.45 Å) [icosahedron]", "Fe4": "9 Fe at 2.47 to 2.72 Å and 3 Pr (1 at 3.08 and 2 at 3.21 Å) [icosahedron]", "Bi": "10 Pr (8 at 3.43 and 2 at 3.48 Å)"}, "lowest_mixture_of_other_formulas": [{"formula": "Fe", "share_of_atoms": 0.65}, {"formula": "Pr", "share_of_atoms": 0.2}, {"formula": "Pr2Bi", "space_group": "I4/mmm", "share_of_atoms": 0.15, "formation_energy_eV_per_atom": -0.854, "structure_is_from": "the Materials Project"}], "energy_above_that_mixture_meV_per_atom": 28}, "notes_on_the_results": {"notes": ["The relaxed crystal is itself among the listed phases, one from the Materials Project, and the Materials Project or the COD lists a sample in its space group."]}, "run_times": {"relaxation_and_ground_state": ["The learned potential PET-OMat, first guess at the structure, which DFT may not use (40 atoms): 10 s on 4 vCPUs (AMD EPYC).", "Our DFT code, r²SCAN single point (40 atoms, 16 k-points, spin-polarised): 4.1 min on 4 vCPUs (Intel Xeon 6975P-C).", "Our DFT code, r²SCAN single point, 3 runs (spin-polarised, light settings): from 59 s (40 atoms, 36 k-points) to 8.9 min (80 atoms, 18 k-points) on 16 vCPUs (Intel Xeon), summing to 12 min.", "Our DFT code, r²SCAN relaxation (40 atoms, 75 k-points, spin-polarised, 6 steps): 65 s on 16 vCPUs (AMD EPYC).", "Our DFT code, r²SCAN single point (40 atoms, 36 k-points, light settings): 51 s on 4 vCPUs (Intel Xeon).", "Our DFT code, r²SCAN single point, 32 runs (spin-polarised): from 29 s (40 atoms, 36 k-points, light settings) to 3.8 min (80 atoms, 64 k-points) on 16 vCPUs (Intel Xeon), summing to 37 min.", "Our DFT code, r²SCAN single point (40 atoms, 147 k-points, spin-polarised): 5 s on one H100 GPU.", "Our DFT code, r²SCAN single point (40 atoms, 128 k-points, spin-polarised): 66 s on 16 vCPUs (AMD EPYC).", "Our DFT code, r²SCAN relaxation, 2 runs (80 atoms, 32 k-points, spin-polarised): 2.0 min (5 steps) and 7.4 min (9 steps) on 16 vCPUs (Intel Xeon).", "Our DFT code, r²SCAN single point with band energies (80 atoms, 64 k-points, bands at 24 k-points, spin-polarised): 5.9 min on 16 vCPUs (Intel Xeon).", "Together these used 18 vCPU-hours and 5 s of an H100."]}}